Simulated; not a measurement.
{"property": "hyperfine couplings of a paramagnetic defect, as ESR and ENDOR would see them", "host": "rock-salt MgO", "formula": "MgO", "defect": "N on a site of O", "symbol": "N_O", "charge": 1, "spin_S": "1", "method": "Every coupling is calculated by DFT, and not measured, in the plane-wave PAW program VASP 6.6.1 (a patched build), with the tensors as in Szász, Hornos, Marsman and Gali (Phys. Rev. B 88, 075202). Each is under its method's name: the screened hybrid HSE06; DD-PBE0, an unscreened hybrid with a share of 1/ε∞ = 0.333 of exact exchange (with ε∞ from r²SCAN in our DFT code); the meta-GGA r²SCAN; or the GGA PBEsol. With less exact exchange a trapped carrier tends to spread further. The cell has 160 sites, on r²SCAN's lattice from our DFT code, with the Γ point alone, a cutoff of 405 eV and the PAW files Mg_pv, N and O. The starting structure and the spin came from an earlier search over sites, shapes and spins, in r²SCAN and HSE06 in our DFT code. HSE06 relaxed it at that spin, aiming at forces under 0.05 eV/Å. Each method was then made self-consistent at that one structure and spin, from HSE06's orbitals. The contact term includes VASP's perturbative term for the core's polarisation at N and O, which VASP finds with a GGA's potential in every method. It leaves out the frozen core's polarisation at Mg. The calculation is scalar-relativistic, with no spin–orbit coupling, and so has no g shift and no orbital term. It has no vibrations either. Nuclear spins, moments and abundances are from EasySpin's table, after Stone (IAEA INDC(NDS)-0658 and 0650).", "lab_check": "For nuclei other than transition-metal guests' own, the method passed its check against 73 measured couplings of 45 centres: HSE06's median error in a coupling's size was 7%, with 65 within 30%. DD-PBE0's was 7%, r²SCAN's 10% and PBEsol's 19%. HSE06's median error in 16 measured quadrupole couplings' sizes was 8%, and 58 of 71 centres had the point group of their source's model. Signs weren't checked, and many of the measured values were read from abstracts or from others' tables. Another 8 measured centres have no finished calculation.", "known_error": "In tests in HSE06 on a few centres, the largest coupling of the atom with the most spin changed by up to 7% in a cell twice as large (5 centres, in SiC, AlN, Si₃N₄ and HfO₂), by up to 3% with a higher cutoff and finer grids (9 centres), and by under 1% when relaxed further (10). In the first two of those tests, weaker couplings changed by up to 11% and 6%. All of those were at the Γ point. For five more centres in smaller cells of InGaZnO₄, In₂O₃ and ZnO, three of them at a mean-value point, the higher cutoff and finer grids changed none by over 4%. In narrower gaps the spin reaches further, and the errors are larger: for Se⁺ in Si, in PBEsol, 512 sites on a mesh changed the nearest Si's coupling by about 20%, and a weaker one by over a factor of two. Each PAW file was tested on a few small radicals or free ions, against all-electron X2C in PySCF in the same functional, with the coupling's operator by our own code. Each isotope below has VASP's error in a for the worst test with s-like spin, and for the worst with pure p or d spin, whose a comes from polarisation alone, where there was such a test. Those errors are percentages of the all-electron HSE06 value, and a positive one lies on the side away from zero. With p or d spin, much of r²SCAN's and PBEsol's difference from HSE06 in a is this error in the core's treatment, so b and the atoms' spins compare the functionals more fairly. The field gradients weren't tested in that way. Quadrupole couplings of B, Zn, Ga, Ge and In may be somewhat off. Searching 61 defects again, with three times the random moves, found a lower state at 7 of their 183 stable charges (4%).", "definitions": "Couplings are for H = S·A·I, with the state's whole spin S, and include the sign of the isotope's magnetic moment. The isotropic part a is the contact term. The axial part b is half of the dipolar principal value of largest size, so an axial tensor has a + 2b along its axis and a − b across it. At g = 2, 28.0 MHz splits a line by 1 mT. Vzz is the electric field gradient's principal value of largest size, and η is |Vxx − Vyy|/|Vzz|. In the methods other than HSE06, b and Vzz are from the principal values whose axes lie nearest to HSE06's. An atom's spin is the net spin, in electrons, of all the space that is nearer to it than to any other atom, so a vacancy's is shared among its neighbours. The parts by angular momentum are those within its PAW sphere, which misses much of a diffuse orbital and can take in some of a neighbour's. Places are in Å from the defect's middle. They and the axes are in the Cartesian frame of the primitive cell below. A small v is a vacancy.", "structure_in_HSE06": {"in_words": "One N lies on a 6-fold site of O, with 6 Mg at 2.22 Å.", "atoms_as_element_x_y_z_spin": ["N 0.00 0.00 0.00 1.52", "Mg 0.03 0.03 -2.22 0.01", "Mg -2.22 -0.03 0.03 0.01", "Mg -0.03 -0.03 2.22 0.01", "Mg -0.03 -2.22 0.03 0.01", "Mg 0.03 2.22 -0.03 0.01", "Mg 2.22 0.03 -0.03 0.01", "O -2.06 0.00 -2.06 0.05", "O 0.00 -2.07 -2.06 0.05", "O 2.07 0.00 2.07 0.05", "O 0.00 2.07 2.07 0.05", "O -2.07 2.07 0.00 0.05", "O 2.07 -2.07 0.00 0.05"]}, "spin_on_all_atoms_by_element": {"HSE06": {"Mg": 0.06, "N": 1.52, "O": 0.42}, "DD-PBE0": {"Mg": 0.06, "N": 1.58, "O": 0.36}, "r²SCAN": {"Mg": 0.05, "N": 1.43, "O": 0.52}, "PBEsol": {"Mg": 0.06, "N": 1.28, "O": 0.65}}, "isotopes": {"¹⁴N": {"I": "1", "γ/2π_MHz/T": 3.078, "Q_barn": 0.02044, "natural_abundance_percent": 99.632, "tests_on_radicals": {"with s-like spin": {"all_electron_a_in_HSE06_MHz": 127, "VASP's_error_percent": {"HSE06": 2, "r²SCAN": 13, "PBEsol": 5}}, "with pure p spin": {"all_electron_a_in_HSE06_MHz": 26.2, "VASP's_error_percent": {"HSE06": 6, "r²SCAN": 67, "PBEsol": 22}}, "VASP's_error_in_b_in_HSE06_percent": 3}}, "¹⁷O": {"I": "5/2", "γ/2π_MHz/T": -5.774, "Q_barn": -0.0256, "natural_abundance_percent": 0.038, "tests_on_radicals": {"with s-like spin": {"all_electron_a_in_HSE06_MHz": -275, "VASP's_error_percent": {"HSE06": 3, "r²SCAN": 15, "PBEsol": 6}}, "with pure p spin": {"all_electron_a_in_HSE06_MHz": -58.8, "VASP's_error_percent": {"HSE06": 5, "r²SCAN": 69, "PBEsol": 19}}, "VASP's_error_in_b_in_HSE06_percent": 2}}, "²⁵Mg": {"I": "5/2", "γ/2π_MHz/T": -2.608, "Q_barn": 0.199, "natural_abundance_percent": 10.0, "tests_on_radicals": {"with s-like spin": {"all_electron_a_in_HSE06_MHz": -177, "VASP's_error_percent": {"HSE06": 0, "r²SCAN": -6, "PBEsol": 0}}, "VASP's_error_in_b_in_HSE06_percent": 1}}}, "about_the_shells": "No symmetry was imposed on the runs. The approximate point group has those of the crystal's operations that keep the nearby atoms within 0.07 Å (0.2 Å in a flexible network, if its bonds match), and the main spins and their couplings within 15%, in HSE06 or on a mesh if one was run. Spins and tensors are averaged over it, since the supercell and its k-point often have less symmetry than the defect. Where they split like nuclei by more than that, the group found is too low. A shell is the nuclei of one element that lie about as far from the defect's middle and whose principal values match within about 5% of the largest, by symmetry or by chance. Its values are their mean, and its place, neighbours and axis are those of one of them. Only the defect's own atoms, those with the most spin and the most strongly coupled are given, and none that lies nearly as close to the defect's image in the next cell. The values are for one frozen structure, whose spin can be gathered on fewer atoms than ESR finds. A real centre that hops or tunnels between like distortions shows their average, and one on another of the host's sites may differ.", "approximate_point_group": "D3d", "shells": [{"nucleus": "¹⁴N", "count": 1, "role": "the defect's own and the one with the most spin in HSE06", "place_Å": "0.00 0.00 0.00", "neighbours": "6 Mg at 2.22 Å", "spin_on_each_atom": {"HSE06": 1.524, "DD-PBE0": 1.579, "r²SCAN": 1.43, "PBEsol": 1.283}, "spin_in_its_sphere_in_HSE06": {"s": 0.028, "p": 1.016}, "isotropic_a_MHz": {"HSE06": 9.46, "DD-PBE0": 10.1, "r²SCAN": 30.3, "PBEsol": 9.74}, "core's_part_of_a_in_HSE06_MHz": -37.1, "axial_b_MHz": {"HSE06": -18.8, "DD-PBE0": -19.4, "r²SCAN": -17.8, "PBEsol": -15.3}, "principal_values_in_HSE06_MHz": [28.2, 28.2, -28.1], "axis_of_b_in_HSE06": "-0.58 -0.58 0.58", "quadrupole_coupling_eQVzz/h_MHz": {"HSE06": -7.28, "DD-PBE0": -7.54, "r²SCAN": -6.78, "PBEsol": -5.91}, "η_in_HSE06": 0.0}, {"nucleus": "¹⁷O", "count": 6, "place_Å": "0.00 2.07 2.07", "from_the_nearest_atom_with_the_most_spin_Å": 2.92, "neighbours": "6 Mg at 2.10 to 2.15 Å", "spin_on_each_atom": {"HSE06": 0.053, "DD-PBE0": 0.047, "r²SCAN": 0.062, "PBEsol": 0.071}, "spin_in_its_sphere_in_HSE06": {"s": 0.001, "p": 0.048}, "isotropic_a_MHz": {"HSE06": -4.06, "DD-PBE0": -4.47, "r²SCAN": -5.42, "PBEsol": -2.53}, "core's_part_of_a_in_HSE06_MHz": 3.9, "axial_b_MHz": {"HSE06": -4.91, "DD-PBE0": -4.49, "r²SCAN": -5.54, "PBEsol": -5.82}, "principal_values_in_HSE06_MHz": [-13.9, 0.86, 0.83], "axis_of_b_in_HSE06": "0.00 0.71 0.71", "quadrupole_coupling_eQVzz/h_MHz": {"HSE06": -1.1, "DD-PBE0": -1.03, "r²SCAN": -1.18, "PBEsol": -1.21}, "η_in_HSE06": 0.55}, {"nucleus": "¹⁷O", "count": 6, "place_Å": "0.01 2.11 -2.11", "from_the_nearest_atom_with_the_most_spin_Å": 2.98, "neighbours": "6 Mg at 2.08 to 2.11 Å", "spin_on_each_atom": {"HSE06": 0.011, "DD-PBE0": 0.009, "r²SCAN": 0.014, "PBEsol": 0.018}, "spin_in_its_sphere_in_HSE06": {"p": 0.01}, "isotropic_a_MHz": {"HSE06": 0.09, "DD-PBE0": 0.01, "r²SCAN": -0.08, "PBEsol": 0.39}, "core's_part_of_a_in_HSE06_MHz": 0.83, "axial_b_MHz": {"HSE06": -1.31, "DD-PBE0": -1.19, "r²SCAN": -1.56, "PBEsol": -1.77}, "principal_values_in_HSE06_MHz": [-2.53, 1.41, 1.38], "axis_of_b_in_HSE06": "-0.02 0.71 -0.71", "quadrupole_coupling_eQVzz/h_MHz": {"HSE06": 0.22, "DD-PBE0": 0.22, "r²SCAN": 0.23, "PBEsol": 0.25}, "η_in_HSE06": 0.57}, {"nucleus": "²⁵Mg", "count": 6, "place_Å": "-0.03 -0.03 2.22", "from_the_nearest_atom_with_the_most_spin_Å": 2.22, "neighbours": "5 O at 2.01 to 2.10 Å and 1 N at 2.22 Å", "spin_on_each_atom": {"HSE06": 0.01, "DD-PBE0": 0.01, "r²SCAN": 0.008, "PBEsol": 0.01}, "spin_in_its_sphere_in_HSE06": {"s": -0.001, "p": 0.001, "d": 0.002}, "isotropic_a_MHz": {"HSE06": 1.81, "DD-PBE0": 1.68, "r²SCAN": 1.79, "PBEsol": 1.48}, "axial_b_MHz": {"HSE06": -0.57, "DD-PBE0": -0.6, "r²SCAN": -0.52, "PBEsol": -0.47}, "principal_values_in_HSE06_MHz": [2.39, 2.38, 0.66], "axis_of_b_in_HSE06": "0.00 0.00 1.00", "quadrupole_coupling_eQVzz/h_MHz": {"HSE06": 2.16, "DD-PBE0": 2.62, "r²SCAN": 1.24, "PBEsol": 0.31}, "η_in_HSE06": 0.07}, {"nucleus": "¹⁷O", "count": 6, "place_Å": "-4.20 4.20 0.00", "from_the_nearest_atom_with_the_most_spin_Å": 5.94, "neighbours": "6 Mg at 2.09 to 2.11 Å", "spin_on_each_atom": {"HSE06": 0.003, "DD-PBE0": 0.002, "r²SCAN": 0.004, "PBEsol": 0.007}, "spin_in_its_sphere_in_HSE06": {"p": 0.003}, "isotropic_a_MHz": {"HSE06": -0.17, "DD-PBE0": -0.16, "r²SCAN": -0.37, "PBEsol": -0.18}, "core's_part_of_a_in_HSE06_MHz": 0.2, "axial_b_MHz": {"HSE06": -0.29, "DD-PBE0": -0.23, "r²SCAN": -0.43, "PBEsol": -0.58}, "principal_values_in_HSE06_MHz": [-0.75, 0.13, 0.1], "axis_of_b_in_HSE06": "0.71 -0.71 0.00", "quadrupole_coupling_eQVzz/h_MHz": {"HSE06": -0.15, "DD-PBE0": -0.14, "r²SCAN": -0.19, "PBEsol": -0.23}, "η_in_HSE06": 0.21}], "zero_field_splitting": {"about": "It's for H = D(Sz² − S(S+1)/3) + E(Sx² − Sy²), and has only the electrons' magnetic dipole interaction, in one spin-polarised determinant. That leaves out spin–orbit coupling, which matters beside heavier atoms, or where two spins share one atom or a diatomic. It isn't corrected for spin contamination, which can change it by tens of per cent. A D or an E under about 150 MHz can be wholly the supercell's, and where E is near D/3, D's sign means little. Unless symmetry makes it zero, a small E beside a large D is rough, and is given only as a bound. It missed its check against 8 measured centres in diamond, SiC and h-BN: HSE06's median error in D's size was 42%, with 6 too large, and PBEsol's was 23%.", "D_MHz": {"HSE06": 37561, "DD-PBE0": 40252, "r²SCAN": 34460, "PBEsol": 25962}, "size_of_E_MHz": {"HSE06": 0, "DD-PBE0": 0, "r²SCAN": 0, "PBEsol": 0}, "axis_in_HSE06": "0.58 0.58 -0.58"}, "agreement_between_methods": {"about": "Each is against HSE06. The overlap is 1 − Σ|s − s′|/Σ(|s| + |s′|) over all atoms, and is 1 where their spins are the same. The counts and the mean are over the shells above that have a principal value of 5 MHz or more in HSE06, and the mean is of the changes' sizes, in the principal value whose axis lies nearest to that of HSE06's largest.", "DD-PBE0": {"overlap_of_the_atoms'_spins": 0.97, "shells_with_the_same_sign_of_a": "2 of 2", "same_strongest_shell": true, "mean_change_in_the_largest_principal_value_percent": 4}, "r²SCAN": {"overlap_of_the_atoms'_spins": 0.95, "shells_with_the_same_sign_of_a": "2 of 2", "same_strongest_shell": true, "mean_change_in_the_largest_principal_value_percent": 45}, "PBEsol": {"overlap_of_the_atoms'_spins": 0.88, "shells_with_the_same_sign_of_a": "2 of 2", "same_strongest_shell": true, "mean_change_in_the_largest_principal_value_percent": 7}}, "host_crystal": {"space_group": "Fm-3m", "primitive_cell_Å": ["2.1019 -2.1019 0.0000", "-2.1019 0.0000 -2.1019", "2.1019 2.1019 0.0000"], "supercell_matrix": [[1, 4, 5], [-1, -2, 3], [3, -2, -1]], "nearest_image_Å": 12.6}, "run_times": ["a rough start in PBEsol or PBEsol+U, an HSE06 relaxation, and the couplings in HSE06 and then in the three other methods, in VASP (160 atoms): 4,177 s on 16 vCPUs (AMD EPYC)."]}